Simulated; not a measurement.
{"formula": "WSe2", "space_group": "P6_3/mmc", "property": "the gap's shift by zero-point motion and by warming, and its slope", "method": {"name": "the gap with temperature, starting from the crystal as relaxed in r²SCAN+rVV10", "program": "VASP 6.6.1; our DFT code; the learned potential PET-OMAD", "settings": {"functional": "r2SCAN"}, "run_in": "r²SCAN", "in_general": "Second-order perturbation theory (Allen, Heine and Cardona, non-adiabatic) shifts the ground state's band edges by PBEsol's or r²SCAN's harmonic phonons, corrected for long polar waves. Thermal expansion comes from a learned potential, which relaxes the crystal itself, and its effect from the ground state's method. Anharmonicity, spin–orbit coupling and excitons are omitted. PBE's zero-point shifts mostly lie within 25% of measured ones (Miglio and others, 2020), and slopes are usually too gentle. A run that names no functional takes r²SCAN where the tool allows that for the crystal, and otherwise PBEsol. In our tests on 15 crystals, r²SCAN's zero-point shifts were 40% over measured ones at the median. PBEsol's shifts are ABINIT's or Quantum ESPRESSO 7.5's, with our own pseudopotentials. r²SCAN's are VASP's, from displaced supercells. Our scripts join the sums and work out α, the expansion, supercells' force constants and, outside ABINIT, the longest waves."}, "structure": {"cell": {"a": 3.3, "c": 13.149}, "sites": [["W", "2c", "1/3", "2/3", 0.25], ["Se", "4f", "1/3", "2/3", 0.6233]], "relaxed_in": "r²SCAN+rVV10", "starting_structure": "a measured one from the Crystallography Open Database"}, "values": {"zero-point_shift_of_the_gap_with_r²SCAN's_phonons_in_meV": null, "shift_of_the_gap_at_300_K_from_the_static_crystal's_with_r²SCAN's_phonons_in_meV": null, "change_of_the_gap_with_temperature_near_300_K_with_r²SCAN's_phonons_in_meV/K": null, "change_of_the_gap_with_temperature_near_300_K_at_a_fixed_lattice_with_r²SCAN's_phonons_in_meV/K": -0.178, "zero-point_shift_of_the_gap_at_a_fixed_lattice_with_r²SCAN's_phonons_in_meV": -25, "shift_of_the_gap_at_300_K_at_a_fixed_lattice_with_r²SCAN's_phonons_in_meV": -61, "band_gap_at_300_K_with_r²SCAN's_phonons_in_eV": null, "Fröhlich_coupling_α_of_the_more_strongly_coupled_carrier_with_r²SCAN's_phonons": 0.0}, "notes_on_the_results": {"notes": ["The gap with temperature, by the non-adiabatic theory of Allen, Heine and Cardona in VASP, with r²SCAN's electrons and harmonic phonons in the ground state's own cell. Between the ground state's band edges this calculation has a gap of 1.14 eV.", "At a fixed lattice, zero-point motion moves the valence edge (at Γ) by +3 meV and the conduction edge (at a point near k = (0.18, 0.18, 0)) by −22, and so the gap by −25. At 300 K these are +3, −58 and −61 meV.", "For comparison, the long-range field of polar phonons alone would bind a hole by 1 meV (α = 0.017, with ⟨√m⟩² = 0.83 electron masses), and an electron by 0 meV (α = 0.013, with ⟨√m⟩² = 0.5 electron masses). That is Fröhlich's αħω, with ε∞ = 11.7, ε₀ = 11.8 and a mean polar phonon of 32 meV. The Born charges and ε∞ are by perturbation theory in our DFT code, with r²SCAN.", "The phonons' mean energy is 24 meV. The atoms' root mean square displacements along one axis at 0 and 300 K are, in pm: Se 3.6 and 7.3; W 2.7 and 6.5.", "The thermal expansion is by the quasi-harmonic approximation to first order, in the learned potential PET-OMAD, on a structure that the potential relaxed and DFT didn't. Put on the ground state's own cell, it changes the volume by +0.26% at 0 K and +0.78% at 300 K, by which temperature it has changed a by +0.21% and c by +0.35%. In r²SCAN+rVV10 that moves the gap by +4 and +15 meV, with a slope of +0.044 meV/K near 300 K. That expansion may be far off, as the learned potential that gives it has no dispersion, which layers, chains and molecules need.", "At a fixed lattice, the gap changes by −0.178 meV/K near 300 K. With the expansion's +4 and +15 meV, its shifts at 0 and 300 K would be −21 and −47 meV, with a slope of −0.134 meV/K, but those totals count as no value.", "The phonons were calculated in one supercell, of 54 atoms and with one wave vector for its electrons, and interpolated to a mesh of 22×22×6, with a correction for longer polar waves. Halving that mesh moves the shifts at 0 and 300 K by 2 and 1 meV, and the slope by 0.01 meV/K. Spin–orbit coupling is left out, which with W can change an edge and its shift."]}, "run_times": {"this_calculation": ["Our DFT code, r²SCAN single point (6 atoms, 128 k-points): 4 s on 4 vCPUs (AMD EPYC).", "Our DFT code, r²SCAN DFPT permittivity and Born charges with their ground state (6 atoms, 128 k-points, 128-point k-mesh for the density and further k-points of its own for the field's response): 41 s on 4 vCPUs (Intel Xeon).", "The learned potential PET-OMAD, relaxation, and quasi-harmonic phonons in supercells (6-atom unit cell): 52 s on 4 vCPUs (Intel Xeon).", "Our DFT code, r²SCAN+rVV10 single point, 4 runs (6 atoms, 363 k-points): 5 s each on 4 vCPUs (AMD EPYC), summing to 20 s.", "Our DFT code, r²SCAN+rVV10 single point with band energies, 5 runs (6 atoms, 98 k-points): from 4 s (bands at 1 k-point) to 6 s (bands at 47 k-points) on 4 vCPUs (AMD EPYC), summing to 28 s."]}}